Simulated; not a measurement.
{"formula": "Sc5AsTe5", "space_group": "C2/m", "property": "band gap", "method": {"name": "HSE06, without phonons or spin–orbit coupling, but for the values that name the coupling", "program": "dft", "known_error": "In our tests HSE06 closed several narrow gaps, of up to 0.3 eV, and an optical one of 0.75 eV. A zero can also be false where the real crystal has a lower symmetry."}, "notes": ["The calculation keeps the crystal's symmetry, so it could miss a gap that needs orbitals or charges to order, or atoms to pair."], "structure": {"cell": {"a": 12.867, "b": 5.78, "c": 8.125, "beta": 108.64}, "sites": [["Sc", "2a", 0, 0, 0], ["Sc", "4i", 0.3434, 0, 0.1582], ["Sc", "4i", 0.3462, 0, 0.6857], ["As", "2b", 0, 0.5, 0], ["Te", "2d", 0, 0.5, 0.5], ["Te", "4i", 0.1644, 0, 0.8254], ["Te", "4i", 0.1709, 0, 0.3358]], "relaxed_in": "r²SCAN+rVV10", "starting_structure": "a calculated one from the Alexandria database"}, "values": {"band_gap_eV": 0.0, "band_gap_with_spin_orbit_eV": 0.0}, "ground_state": {"method": "r²SCAN+rVV10", "program": "dft", "energy_above_hull_meV_per_atom": 44, "band_gap_eV": 0.0, "band_gap_with_spin_orbit_eV": 0.0, "magnetic_order": "none"}, "notes_on_the_results": {"notes": ["When HSE06 is made self-consistent with spin–orbit coupling, there is still no gap."]}, "run_times": {"this_property": ["HSE06 single point with band energies (11 atoms, 60 k-points, bands at 7 k-points): 4.8 min on 16 vCPUs (AMD EPYC).", "r²SCAN+SOC single point with band energies (11 atoms, 108 k-points, with a search for the band edges over many further k-points): 25 s on 16 vCPUs (AMD EPYC).", "HSE06+SOC single point with band energies (11 atoms, 60 k-points, bands at 3 k-points): 43 min on 32 vCPUs (AMD EPYC).", "r²SCAN single point (11 atoms, 36 k-points): 8 s on 4 vCPUs (AMD EPYC).", "r²SCAN single point (11 atoms, 288 k-points): 12 s on 16 vCPUs (AMD EPYC).", "r²SCAN single point with band energies (11 atoms, 200 k-points, bands at 236 k-points): 27 s on 16 vCPUs (AMD EPYC).", "Together these used 24 vCPU-hours."]}}